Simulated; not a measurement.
{"material": "amorphous Zr₅₉Nb₁₁Te₃₀ oxide", "family": "optical oxide films and glasses", "design": {"base": "Zr", "second": "Te", "second_percent": 30, "third": "Nb", "third_percent": 11, "fourth": null, "fourth_percent": 0}, "nominal_atomic_percent": {"Nb": 3.6, "O": 67.27, "Te": 9.82, "Zr": 19.31}, "method": "One cell of this glass, which learned potentials quenched from the melt and DFT then relaxed. One cell's values scatter about the glass's. Springs kept the hot anions from pairing. So fast a quench leaves more disorder than a real glass has, and the composition may really crystallise or unmix. VASP then calculated the cells in r²SCAN+rVV10 at one k-point, without spin. A cell counts as relaxed if no force is over 0.15 eV/Å. A learned potential proposes how the ions follow a strain or a field, and directions in which it slides are pinned. That can leave one cell's modulus a fifth too high. The moduli are Voigt's averages, an upper bound. Neighbours are counted within 1.32 times the cation's usual distance to its three nearest anions, and their means are over the cations. The mean bond length averages each kind of bond's median. The formation energy is from the elements' crystals and molecules, whose runs had their own cutoff and k-meshes, with no correction. The electrons' responses are plain r²SCAN's. The spectrum is of independent electrons on a finer mesh, with the empty bands raised by HSE06's shift. Tauc's line is fitted where α is 30,000 to 200,000 per cm, and no gap is given where it ends well below the cells' lowest transitions. The index is at 633 nm, from ε∞ in a finite field, with that spectrum's dispersion.", "check_against_measurements": {"summary": "Against measurements on dense films and bulk glasses of oxides and oxynitrides, this method's mean error, and its root-mean-square error in a change, were: density 1% low and 5% (45 cases); Young's modulus 18% low and 21% (29 cases); index 1% high and 3% (34 cases); dielectric constant κ 3% low and 37% (76 cases); Tauc gap 13% low and 23% (31 cases, and 1 with no value). Over amorphous materials of all sorts, they were 1% high and 2% for 50 bond lengths, and 1% high and 13% for 53 coordination numbers. No formation energy or thermal conductivity was compared.", "properties": {"density": {"bar": "met", "least_change_taken_as_resolved": "12%"}, "Young's modulus": {"bar": "missed, with an error in a change of 21% (23% among films), against a bar of 11% and 64% for predicting no change", "least_change_taken_as_resolved": "26%"}, "refractive index": {"bar": "missed, with an error in a change of 4.1% among films, against a bar of 3.5% and 19% for predicting no change", "least_change_taken_as_resolved": "7%"}, "dielectric constant κ": {"bar": "missed, with an error in a change of 37% (45% among films), against a bar of 15% and 90% for predicting no change", "least_change_taken_as_resolved": "57%"}, "Tauc gap": {"bar": "missed, with an error in a change of 23%, against a bar of 9% and 39% for predicting no change", "least_change_taken_as_resolved": "26%"}, "mean bond length": {"bar": "missed, with an error in a change of 2.7% among films, against a bar of 2% and 22% for predicting no change", "least_change_taken_as_resolved": "4%"}, "mean coordination number": {"bar": "missed, with an error in a change of 13% (15% among films), against a bar of 10% and 69% for predicting no change", "least_change_taken_as_resolved": "17%"}}}, "known_limit": "In the comparison with measurements, five of nine films with much La or Zr had a calculated κ of 1.6 to 1.8 times the measured one, though two of LaLuO₃ had a third too little. So a rise in κ that comes from adding either may not be real.", "atoms_in_the_cell": {"Nb": 4, "O": 70, "Te": 10, "Zr": 20}, "density_g_per_cm3": 4.806, "mean_coordination": 5.235, "mean_bond_length_angstrom": 2.045, "formation_energy_ev_per_atom": -2.778, "static_dielectric_constant": 15.356, "refractive_index": 2.048, "tauc_gap_ev": 4.303, "electronic_dielectric_constant": 4.016, "hse06_gap_between_levels_at_gamma_ev": 3.834, "failures": ["It gave no elastic constants. They came out unstable, which this method's noise can cause."], "structure_from_the_learned_potential": {"cubic_cell_side_angstrom": 11.713, "positions_angstrom": {"Nb": [[9.216, 2.668, 9.266], [6.274, 9.7, 10.435], [8.206, 7.088, 3.418], [8.581, 6.378, 8.4]], "O": [[7.988, 10.661, 6.308], [0.24, 8.41, 2.038], [5.211, 10.569, 5.688], [11.045, 5.068, 2.585], [3.131, 9.144, 4.541], [7.835, 11.111, 3.477], [10.022, 11.7, 5.008], [8.232, 0.687, 0.904], [6.323, 3.51, 5.273], [5.442, 8.087, 10.589], [0.424, 7.732, 5.546], [4.48, 5.724, 4.136], [5.176, 7.557, 6.566], [2.834, 11.674, 6.095], [9.215, 4.469, 9.721], [9.209, 3.388, 0.956], [3.788, 1.387, 9.44], [7.817, 2.108, 10.296], [9.672, 5.403, 7.147], [10.166, 7.147, 9.063], [7.249, 5.926, 4.791], [0.505, 10.193, 5.137], [4.944, 1.876, 3.262], [6.896, 10.115, 0.387], [0.169, 1.552, 5.673], [1.974, 1.347, 3.562], [1.869, 5.73, 0.4], [11.018, 2.757, 7.777], [0.073, 11.388, 7.453], [1.342, 10.583, 2.853], [6.989, 4.494, 0.074], [0.661, 11.415, 11.251], [6.621, 10.136, 8.449], [9.416, 0.411, 8.311], [10.603, 1.866, 10.247], [0.527, 4.644, 5.809], [7.946, 7.988, 7.662], [9.69, 4.721, 4.606], [2.267, 9.838, 9.404], [2.562, 9.694, 0.325], [3.058, 0.827, 0.645], [1.367, 3.017, 1.248], [5.566, 1.871, 11.513], [8.831, 2.44, 4.987], [10.59, 11.131, 2.409], [7.37, 8.6, 4.872], [1.192, 6.622, 3.345], [11.247, 4.825, 11.578], [4.638, 5.455, 9.927], [10.068, 6.944, 0.478], [10.104, 9.262, 6.779], [7.49, 2.704, 2.792], [1.477, 0.84, 9.136], [7.88, 6.547, 10.403], [8.258, 9.287, 10.073], [4.18, 4.797, 7.209], [8.286, 5.755, 2.11], [3.745, 4.045, 1.922], [8.111, 8.574, 2.33], [10.611, 9.907, 9.351], [8.511, 2.729, 7.457], [5.197, 6.37, 1.335], [7.087, 5.372, 7.401], [9.918, 7.331, 4.029], [10.039, 9.854, 0.363], [1.926, 3.106, 7.482], [5.67, 3.113, 8.879], [0.452, 8.268, 11.136], [10.955, 2.055, 3.079], [4.826, 10.966, 10.424]], "Te": [[2.301, 8.444, 10.656], [6.575, 1.888, 4.281], [3.746, 10.93, 4.592], [5.24, 4.934, 2.6], [3.986, 4.004, 8.873], [1.243, 4.052, 11.448], [0.424, 4.278, 7.607], [5.661, 1.27, 9.721], [0.246, 9.359, 6.843], [8.866, 10.05, 4.689]], "Zr": [[3.073, 2.067, 2.158], [9.031, 5.204, 0.087], [2.739, 11.636, 10.635], [9.654, 3.407, 3.006], [8.551, 10.597, 1.578], [10.007, 8.36, 10.691], [5.971, 6.146, 11.181], [0.197, 6.458, 1.414], [5.49, 5.751, 5.951], [8.811, 10.1, 8.239], [1.535, 1.097, 7.081], [1.271, 8.684, 3.834], [11.339, 0.103, 9.543], [6.342, 9.127, 6.566], [0.116, 0.406, 3.814], [9.919, 1.37, 6.395], [8.284, 4.297, 5.995], [11.368, 5.964, 4.524], [0.233, 10.228, 1.144], [7.382, 2.391, 0.654]]}}, "structure_relaxed_by_dft": {"cubic_cell_side_angstrom": 11.664, "positions_angstrom": {"Nb": [[9.224, 2.741, 9.225], [6.247, 9.649, 10.437], [8.208, 7.038, 3.472], [8.555, 6.376, 8.354]], "O": [[7.981, 10.642, 6.308], [0.411, 8.303, 1.963], [5.29, 10.495, 5.427], [10.965, 4.96, 2.562], [3.161, 8.991, 4.459], [7.847, 11.069, 3.535], [10.018, 0.014, 5.096], [7.906, 0.588, 0.899], [6.212, 3.499, 5.223], [5.313, 8.074, 10.46], [0.43, 7.557, 5.573], [4.361, 5.781, 4.161], [5.086, 7.631, 6.578], [2.915, 11.473, 5.956], [9.078, 4.55, 9.653], [9.075, 3.299, 0.944], [3.801, 1.133, 8.994], [7.868, 2.066, 10.236], [9.546, 5.516, 6.997], [10.127, 7.149, 9.023], [7.092, 5.952, 4.776], [0.525, 10.026, 5.2], [4.871, 1.869, 3.212], [6.8, 9.854, 0.495], [0.314, 1.407, 5.861], [1.961, 1.321, 3.565], [1.774, 5.554, 0.21], [10.976, 2.938, 7.76], [0.401, 11.118, 7.615], [1.359, 10.485, 2.907], [6.906, 4.49, 0.068], [0.684, 11.372, 11.258], [6.568, 10.159, 8.406], [9.536, 0.489, 8.215], [10.642, 1.959, 10.203], [0.449, 4.431, 5.678], [7.889, 8.011, 7.705], [9.438, 4.845, 4.462], [2.355, 9.846, 9.35], [2.6, 9.693, 0.291], [3.099, 0.921, 0.605], [1.26, 2.959, 1.209], [5.463, 2.011, 11.112], [8.791, 2.509, 4.96], [10.562, 11.068, 2.467], [7.478, 8.536, 4.948], [1.16, 6.485, 3.341], [11.078, 4.711, 11.538], [4.779, 5.388, 9.868], [10.104, 6.91, 0.515], [10.09, 9.246, 6.82], [7.392, 2.683, 2.76], [1.473, 0.998, 9.234], [7.898, 6.669, 10.522], [8.2, 9.365, 10.073], [3.998, 4.928, 7.262], [8.21, 5.763, 2.07], [3.647, 4.101, 1.988], [8.05, 8.524, 2.405], [10.516, 9.917, 9.386], [8.485, 2.785, 7.429], [5.112, 6.401, 1.379], [6.975, 5.403, 7.377], [9.968, 7.377, 3.933], [9.984, 9.792, 0.437], [2.055, 2.994, 7.376], [5.591, 3.029, 8.52], [0.45, 8.327, 11.025], [10.906, 2.025, 3.236], [4.93, 11.056, 10.437]], "Te": [[2.3, 8.444, 10.588], [6.477, 1.883, 4.235], [3.759, 10.78, 4.413], [5.146, 4.983, 2.652], [4.014, 3.996, 8.866], [1.061, 3.875, 11.293], [0.644, 4.224, 7.487], [5.652, 1.199, 9.414], [0.286, 9.194, 6.905], [8.906, 10.028, 4.727]], "Zr": [[2.99, 2.126, 2.157], [8.965, 5.2, 0.163], [2.779, 11.622, 10.593], [9.571, 3.345, 2.983], [8.459, 10.51, 1.631], [9.92, 8.321, 10.693], [5.966, 6.206, 11.199], [0.241, 6.324, 1.402], [5.357, 5.822, 5.989], [8.783, 10.123, 8.226], [1.778, 0.928, 7.162], [1.278, 8.543, 3.851], [11.335, 0.13, 9.556], [6.329, 9.151, 6.552], [0.16, 0.353, 3.897], [9.94, 1.51, 6.366], [8.14, 4.332, 5.94], [11.261, 5.889, 4.516], [0.249, 10.16, 1.181], [7.227, 2.371, 0.558]]}}, "run_times": ["melt and quench on the learned potential PET-MAD-S 1.6 (with VASP's single points, to correct its pressure), 6 runs (97 to 104 atoms): 9,158 to 13,725 s each on 4 vCPUs (AMD EPYC).", "r²SCAN+rVV10 relaxation in VASP, 6 runs (97 to 104 atoms): 466 to 2,349 s each on 16 vCPUs (AMD EPYC, Intel Xeon).", "r²SCAN response to a field in VASP, 4 runs (97 to 104 atoms): 1,538 to 3,711 s each on 16 vCPUs (AMD EPYC, Intel Xeon).", "r²SCAN+rVV10 force constants in VASP, 4 runs (97 to 104 atoms): 583 to 966 s each on 16 vCPUs (AMD EPYC, Intel Xeon).", "r²SCAN+rVV10 elastic constants in VASP, 5 runs (97 to 104 atoms): 833 to 1,374 s each on 16 vCPUs (AMD EPYC, Intel Xeon).", "HSE06 levels in VASP, 4 runs (97 to 104 atoms): 164 to 685 s each on 16 vCPUs (AMD EPYC, Intel Xeon).", "r²SCAN optical spectrum in VASP, 4 runs (97 to 104 atoms): 694 to 1,645 s each on 16 vCPUs (AMD EPYC).", "r²SCAN+rVV10 elastic constants in VASP, with no result: 1,642 s on 16 vCPUs (AMD EPYC)."]}